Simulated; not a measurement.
{"formula": "Cs2HgSe2", "space_group": "Pbam", "property": "Bader charges", "method": {"name": "r²SCAN+rVV10, with Bader's analysis of the density", "program": "our DFT code", "known_error": "In our tests on over 100 crystals, our DFT code's and VASP's mean charges of an element differed by 0.01 e in the median, and by about 0.3 e at most, in perchlorates, where our DFT code's match a calculation with all the electrons."}, "notes": ["A Bader charge is not an oxidation state: in a salt it's usually smaller, and in an alloy it also counts how the atoms share the space.", "Our own script averages the atoms' charges, and gives any maximum of the density on a bond between two like atoms of a non-metal or metalloid to those atoms.", "The values leave out spin–orbit coupling.", "The remaining notes are on the crystal's structure and ground state.", "The gap in r²SCAN+rVV10 is typically 20 to 30% too narrow, by our tests."], "structure": {"cell": {"a": 8.221, "b": 10.265, "c": 4.734}, "sites": [["Cs", "4g", 0.1057, 0.3314, 0], ["Hg", "2b", 0, 0, 0.5], ["Se", "4h", 0.2282, 0.5933, 0.5]], "relaxed_in": "r²SCAN+rVV10", "starting_structure": "a measured one from the Crystallography Open Database"}, "values": {"mean_charges_e": {"Cs": 0.78, "Hg": 0.18, "Se": -0.87}, "mean_basin_volumes_Å3": {"Cs": 39.3, "Hg": 38.5, "Se": 41.2}}, "ground_state": {"method": "r²SCAN+rVV10", "program": "our DFT code", "energy_above_hull_meV_per_atom": 0, "magnetic_order": "none"}, "run_times": {"this_property": ["Our DFT code, r²SCAN+rVV10 single point with Bader charges (10 atoms, 96 k-points): 23 s on 4 vCPUs (AMD EPYC)."]}}